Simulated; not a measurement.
{"formula": "AgI", "space_group": "P6_3mc", "property": "electric field gradients and quadrupole couplings", "method": {"name": "r²SCAN+rVV10", "program": "dft", "known_error": "In our tests on 74 crystals, 83 quadrupole couplings of various elements lay typically 10% from the measured ones, and within 25% four times in five, though small ones can be far off."}, "notes": ["The gradients are for atoms at rest. Vzz is the tensor's principal value of largest size. A coupling is the size of eQVzz/h, for the isotope's tabulated quadrupole moment Q (Stone, IAEA, INDC(NDS)-0833, 2021).", "Spin–orbit coupling is left out, which can move the gradients at and beside I. In our tests it moved some heavy elements' by next to nothing, and Bi's in Bi₂Se₃ by over half.", "The remaining notes are on the crystal's structure and ground state.", "A real form can lie above another if it is made at high pressure or temperature. DFT can also misrank two forms, as r²SCAN puts rutile above anatase, and hcp Co above bcc.", "r²SCAN+rVV10 puts Cu's and Ag's filled d levels too high, so such a compound's gap is typically 1 to 2 eV too narrow, and can close.", "With spin–orbit coupling a gap in r²SCAN+rVV10 is usually too narrow, so it needn't be nearer the real one than the gap without."], "structure": {"cell": {"a": 4.605, "c": 7.539}, "sites": [["Ag", "2b", "1/3", "2/3", 0], ["I", "2b", "1/3", "2/3", 0.3742]], "relaxed_in": "r²SCAN+rVV10", "starting_structure": "a measured one from the Crystallography Open Database"}, "values": {"sites": {"Ag": {"Vzz_1e21_V_per_m2": -0.055, "asymmetry": 0.0}, "I": {"Vzz_1e21_V_per_m2": 0.67, "asymmetry": 0.0, "Vzz_axis": "along c (towards a neighbouring Ag)", "isotope": "127I", "quadrupole_coupling_size_MHz": 11.2, "highest_NQR_line_MHz": 3.37}}}, "ground_state": {"method": "r²SCAN+rVV10", "program": "dft", "energy_above_hull_meV_per_atom": 22, "magnetic_order": "none"}, "notes_on_the_results": {"notes": ["By Löwdin's projections, I's p orbital along the axis of Vzz holds 1.82 electrons, and the two across it 1.83 each on average. These counts move charge from anions to cations, so they compare only between sites with like neighbours, and to about 0.03 electron. In our tests an imbalance of under 0.2 electron followed the gradient poorly.", "The remaining notes are on the crystal's structure and ground state.", "The crystal lies 22 meV per atom above another structure of this formula, one from the Materials Project in space group P6_3mc too but with its atoms arranged differently."]}, "run_times": {"this_property": ["r²SCAN+rVV10 single point with electric field gradients (4 atoms, 320 k-points): 11 s on 4 vCPUs (AMD EPYC).", "r²SCAN+rVV10 single point (4 atoms, 320 k-points): 14 s on 4 vCPUs (AMD EPYC).", "Together these used 1.7 vCPU-minutes."]}}